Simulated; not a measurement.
{"formula": "Pd12AgAl3", "space_group": "P4/mmm", "property": "optical response and colour of a metal", "method": {"name": "r²SCAN", "program": "dft", "known_error": "In our tests on 21 metals, its reflectance near 633 nm missed the measured one by 4 percentage points in the median, but by 19 to 28 in copper, TiN and AuAl₂, and in an earlier test by 38 in VN."}, "notes": ["The spectrum is that of independent particles, without local fields or spin–orbit coupling. The free electrons' damping isn't calculated, but taken as 0.1 eV. The transitions between bands are smeared by 0.1 eV, and their lifetimes, which would smooth peaks and dips, are left out.", "A reflectance is a flat surface's at normal incidence, and the colour is that of its mirror reflection in daylight. They and ε are means over polarisations. The film is free-standing and has that mean ε, and the sunlight is AM1.5G. The sphere is far smaller than the wavelength, and a value for a range is a mean over photon energy.", "The lowest plasmon is taken as the first energy at which ε₁ rises through zero with an ε₂ under 2, or under 5 if that zero is sharp."], "structure": {"cell": {"a": 3.917, "c": 15.375}, "sites": [["Pd", "1a", 0, 0, 0], ["Pd", "1b", 0, 0, 0.5], ["Pd", "2g", 0, 0, 0.2535], ["Pd", "4i", 0, 0.5, 0.132], ["Pd", "4i", 0, 0.5, 0.3765], ["Ag", "1c", 0.5, 0.5, 0], ["Al", "1d", 0.5, 0.5, 0.5], ["Al", "2h", 0.5, 0.5, 0.2531]], "relaxed_in": "r²SCAN", "starting_structure": "a calculated one from the Alexandria database"}, "values": {"unscreened_plasma_energy_of_free_electrons_eV": 4.21, "least_unscreened_plasma_energy_over_polarisations_eV": 4.15, "polarisation_of_plasmon_and_onset": "none, as they are those of the mean ε", "lowest_plasmon_eV": null, "interband_onset_eV": null, "reflectance_percent": {"450 nm": 58, "550 nm": 63, "633 nm": 64, "650 nm": 64}, "permittivity_at_633_nm": {"ε1": -9.1, "ε2": 22}, "interband_ε2": {"0.5 eV": 119, "0.75 eV": 74, "1 eV": 39, "1.25 eV": 28, "1.5 eV": 23, "2 eV": 21, "3 eV": 11, "5 eV": 5.4}, "plasmonic_quality_−ε1/ε2_at_633_nm": 0.41, "colour_CIELAB": {"L*": 83, "a*": 0, "b*": 4, "C*": 4}, "sunlight_absorbed_by_an_opaque_piece_percent": 33, "daylight_through_a_10_nm_film_percent": 23, "width_of_hyperbolic_range_eV": 0.0, "absorption_of_a_small_sphere_in_water_um2_per_um3": {"400 to 700 nm": 17, "700 to 1350 nm": 4.7}, "mean_interband_ε2_from_800_to_2500_nm": 51}, "ground_state": {"method": "r²SCAN", "program": "dft", "energy_above_hull_meV_per_atom": 49, "magnetic_order": "none"}, "notes_on_the_results": {"notes": ["The free electrons' plasma energy is 4.21 eV (4.2 across c and 4.1 along c). The mean ε₁ first rises through zero at 6.53 eV, but with an ε₂ of 3.5 that is too damped to count as a plasmon. With such a loss a zero counts only if its width is under a fifth of its energy, and this one's width is more than that energy. The mean ε has no plasmon up to 24 eV.", "The mean ε₂ of the transitions between bands is already over 1 at 0.3 eV, the lowest energy that is looked at, so no onset is given.", "At 633 nm, depending on the polarisation, it reflects 63% across c and 66% along c, a contrast of 2 points by the unrounded values.", "The absorption of a small sphere of it in water has no strong, clear peak between 0.5 and 5 eV, but rises to 84 μm² per μm³ by 5 eV. The sphere's plasmon needs ε₁ near −3.5 and a small ε₂.", "From 6.53 eV to 6.80 eV, ε₁ is negative for one polarisation and positive for another, and that is the widest of several such stretches. But to count as hyperbolic it has to be larger in size than ε₂ in both, and no such range is 0.05 eV wide. Within that stretch it comes nearest at 6.68 eV, where ε is 0.11 + 3.5i across c and −0.06 + 3.7i along c."]}, "run_times": {"this_property": ["r²SCAN single point with independent-particle optics (16 atoms, 256 k-points, 128-point k-mesh for the optics, 258 bands, k·p interpolation between the k-points): 2.4 min on 4 vCPUs (AMD EPYC)."]}}